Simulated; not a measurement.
{"material": "amorphous Ta₂O₅", "defect": "Se in place of Ta", "method": "These results are calculated by density functional theory, in the hybrid HSE06 unless a key names another functional. The film is modelled by 6 periodic cells, with no surface, which were chosen from 8 for a low energy and a wide gap. First the learned potential PET-MAD-S 1.6 quenched them from the melt at about 70 K/ps, with springs to keep hot anions from pairing. r²SCAN then aged each by keeping whichever of over 100 local disturbances lowered it, and r²SCAN+rVV10 relaxed it to zero stress. Plain r²SCAN then relaxed its atoms once more. Each site is a random Ta atom of a cell. The film only relaxes about the defect, and isn't melted or annealed with it, so an impurity that was there during growth may be bonded otherwise. Our plane-wave PAW DFT code relaxed each charge at fixed volume and spin, first in r²SCAN (500 eV) from distorted starts and from the neighbouring charges' structures, and then in HSE06 (450 eV) from the best of those, at Γ. Spin–orbit coupling and zero-point motion are left out. Charged cells have Kumagai and Oba's correction, and vertical levels that of Gake et al., both in our own code, with the film's dielectric constants from perturbation theory in r²SCAN, at Γ in one to three of its cells.", "known_error": "In our tests, mostly on vacancies, H and main-group guests in oxides and nitrides, a site's thermodynamic level in HSE06 moved by 0.05 eV in VASP at the same structures (root mean square), by 0.2 in a cell four times as large, and by 0.2 with 60% more starts, which moved a mean of six sites by 0.1. Most hardly moved, and a few by 1 eV or more. Those starts moved HSE06's vertical levels by 0.4 eV, and formation energies in both HSE06 and r²SCAN by 0.2, apart from two sites in Si₃N₄. Where we compared them, HSE06's gaps of such cells lay from about 1.5 eV under measured ones (SiO₂ and AlN) to about 1 over (Nb₂O₅), so whether a level near an edge is in a real film's gap isn't settled.", "check_against_measurements": "In HSE06, eleven vertical levels in amorphous oxides were 0.9 eV from measured absorption, photoemission and detrapping energies (root mean square), which misses our bar of 0.6, though an absorption also has the attraction that these leave out. The error in a change was 1.2 eV, against 2.1 for predicting none. HSE06's thermodynamic levels in two silicate glasses failed against redox potentials in melts: under 80% of pairs were in order, and changes were worse than predicting none. A melt compensates each charge and these cells don't, and the errors follow the defect's charge, by about 1 eV for each unit.", "definitions": "A level is the Fermi level at which two relaxed charges are equal in energy, whatever barrier lies between them. A vertical level keeps the atoms of its first charge, and has no attraction between electron and hole. Each method's edges are its own highest filled and lowest empty levels of the same cell with nothing added. They can be tail states, and they and the film's own traps can lie on the miscoordinated atoms that a fast quench leaves. U is the level at which a charge gains an electron less that at which it loses one. It is given only at sites where every carrier is on or beside the defect, and the spin on the Se changes in both steps with no bond between anions made or broken, so its mean needn't be the difference of the mean levels. A carrier counts as spread if under about half of it lies in a sphere of 15 atoms' volume. So small a cell can't hold a shallow, hydrogen-like state. A state with no unpaired electron is spin-restricted. Each method has its own state of each charge, which is the lowest that it found, except that one with a spread carrier has to be 0.7 eV lower to count, and one with a carrier trapped elsewhere 0.5 eV. Charges that weren't tried can be lower, as the film itself can trap further carriers. A bond is any contact within 0.45 Å of the covalent radii's sum that no third atom bridges at over 80°. Formation energies have the Fermi level at the method's own valence edge, and exchange atoms with trigonal Se and bcc Ta. They leave out what the glass itself gained, where undoing the defect shows a gain. If the Se held all the change, its formal valence would be the charge plus 5. An atom's spin or share is that in its Voronoi cell.", "charges_tried": ["+1", "0", "−1"], "site": "4 of 6", "place_angstrom": [9.8, 4.78, 1.17], "bonds_of_the_Ta_that_was_there_in_r2scan": "O at 1.80, O at 1.91, O at 1.94, O at 1.98, O at 2.04, O at 2.80 Å", "the_host_cells_atoms_by_number_of_bonds_in_r2scan": {"O": {"2": 60, "3": 15}, "Ta": {"4": 1, "5": 14, "6": 14, "7": 1}}, "structure_before_relaxing_made_from_the_r2scan_host": {"lattice_angstrom": [[11.385, -0.149, 0.019], [-0.15, 11.592, -0.033], [0.018, -0.032, 11.585]], "positions_angstrom": {"O1": [10.08, 2.67, 7.03], "O2": [6.6, 0.81, 3.03], "O3": [1.36, 6.99, 7.25], "O4": [3.78, 0.42, 7.86], "O5": [0.48, 7.33, 9.8], "O6": [8.26, 4.22, 11.68], "O7": [0.49, 2.14, 9.58], "O8": [6.89, 9.37, 9.47], "O9": [7.6, 3.61, 7.08], "O10": [2.51, 10.36, 0.51], "O11": [4.69, 9.65, 7.81], "O12": [7.02, 8.35, 1.96], "O13": [11.04, 9.82, 5.12], "O14": [7.84, -1.3, 3.63], "O15": [6.18, 9.3, 5.57], "O16": [6.3, 3.47, 1.63], "O17": [4.39, 12.11, 4.33], "O18": [3.3, 6.65, 11.03], "O19": [7.62, 5.57, 5.23], "O20": [2.9, 8.93, 9.8], "O21": [3.16, 3.26, 3.51], "O22": [10.96, 4.2, 2.57], "O23": [5.86, 11.61, 6.14], "O24": [5.0, 9.76, 3.15], "O25": [5.49, 5.91, 6.39], "O26": [0.71, 3.21, 4.6], "O27": [2.99, 5.38, 8.45], "O28": [10.39, 6.23, 0.28], "O29": [1.05, 8.03, 0.74], "O30": [7.23, 1.32, 10.94], "O31": [9.91, 0.61, 10.91], "O32": [1.83, 5.92, 3.08], "O33": [3.13, 7.97, 2.15], "O34": [2.7, 1.44, 5.53], "O35": [10.83, 11.57, 8.2], "O36": [8.93, 3.02, 9.53], "O37": [5.44, 6.15, 1.56], "O38": [9.92, 4.56, 5.12], "O39": [10.57, 9.06, 7.38], "O40": [4.81, 8.71, 12.05], "O41": [4.74, -0.13, -0.85], "O42": [8.76, 2.34, 4.22], "O43": [1.4, 4.73, 10.34], "O44": [5.26, 4.44, 10.68], "O45": [5.44, 7.28, 4.06], "O46": [7.19, 8.03, 7.38], "O47": [10.53, 6.99, 5.65], "O48": [8.61, 5.39, 2.57], "O49": [8.7, 2.24, 1.59], "O50": [7.46, 10.57, 0.38], "O51": [10.63, 3.26, 0.09], "O52": [1.69, 3.47, 1.33], "O53": [5.51, 6.9, 9.08], "O54": [4.97, 2.94, 6.67], "O55": [10.93, 4.89, 8.23], "O56": [8.29, 5.77, 8.56], "O57": [1.56, 8.15, 4.63], "O58": [6.59, 11.63, 8.61], "O59": [1.82, 9.71, 7.11], "O60": [1.99, 11.42, 9.68], "O61": [3.05, 2.33, 10.8], "O62": [9.18, 7.98, 10.01], "O63": [1.12, 0.97, 0.16], "O64": [9.67, 8.7, 1.1], "O65": [7.14, 6.5, 11.04], "O66": [0.72, 9.73, 2.76], "O67": [3.63, 1.03, 1.75], "O68": [6.24, 3.42, 4.28], "O69": [1.26, 0.86, 3.19], "O70": [10.63, 0.6, 5.22], "O71": [8.32, 10.63, 6.8], "O72": [10.82, 6.96, 3.08], "O73": [11.19, 9.85, 10.6], "O74": [8.25, 7.74, 4.51], "O75": [9.77, 11.05, 2.4], "Ta76": [10.14, 10.75, 6.67], "Ta77": [4.39, 1.2, 6.33], "Ta78": [9.17, 4.08, 8.09], "Ta79": [6.02, 10.81, 4.24], "Ta80": [3.07, 0.58, 0.01], "Ta81": [1.41, 4.15, 3.03], "Ta82": [7.3, 2.46, 2.95], "Ta83": [11.18, 10.98, 3.55], "Ta84": [1.27, 3.03, 11.06], "Ta85": [6.26, 4.25, 5.96], "Ta86": [4.24, 5.78, 9.75], "Ta87": [8.92, 2.14, 11.29], "Ta88": [6.42, 4.98, 0.48], "Ta89": [3.02, 1.44, 3.56], "Ta90": [6.43, 11.18, 10.41], "Ta91": [1.08, 5.91, 8.8], "Ta92": [5.16, 7.96, 2.25], "Ta93": [10.33, 2.7, 5.2], "Ta94": [8.29, 9.75, 1.81], "Ta95": [1.19, 7.81, 2.8], "Ta96": [0.49, 8.29, 6.22], "Ta97": [10.72, 8.1, 11.14], "Ta98": [2.96, 10.22, 8.42], "Ta99": [6.54, 9.98, 7.49], "Ta100": [7.51, 7.32, 9.38], "Ta101": [2.94, 8.55, 11.71], "Ta102": [0.22, 0.26, 10.04], "Ta103": [6.63, 7.31, 5.51], "Ta104": [9.4, 6.22, 4.26], "Se105": [9.8, 4.78, 1.17]}}, "gap_in_hse06_ev": 5.05, "gap_in_r2scan_ev": 3.94, "levels": [{"charges": "+1/0", "above_valence_edge_in_hse06_ev": 2.99, "below_conduction_edge_in_hse06_ev": 2.06, "above_valence_edge_in_r2scan_ev": 1.83, "notes_on_hse06": ["Here the spin changes on the atoms beside the Se, and hardly on the Se itself."]}, {"charges": "0/−1", "above_valence_edge_in_hse06_ev": 1.08, "below_conduction_edge_in_hse06_ev": 3.98, "above_valence_edge_in_r2scan_ev": 0.49, "notes_on_hse06": ["Here the spin changes on the atoms beside the Se, and hardly on the Se itself."]}, {"charges": "+1/−1", "above_valence_edge_in_hse06_ev": 2.03, "below_conduction_edge_in_hse06_ev": 3.02, "above_valence_edge_in_r2scan_ev": 1.16}], "vertical_levels": [{"from_charge": "0", "to_charge": "+1", "above_valence_edge_in_hse06_ev": -0.24, "below_conduction_edge_in_hse06_ev": 5.29, "notes_on_hse06": ["Here it lies within the valence band."]}, {"from_charge": "0", "to_charge": "−1", "above_valence_edge_in_hse06_ev": 2.5, "below_conduction_edge_in_hse06_ev": 2.55}, {"from_charge": "−1", "to_charge": "0", "above_valence_edge_in_hse06_ev": 0.1, "below_conduction_edge_in_hse06_ev": 4.95}], "states_in_hse06": [{"charge": "+1", "unpaired_electrons": 0, "lowest_of_the_charges_tried_at_fermi_levels": "below 2.03 eV", "formation_energy_in_r2scan_ev": 7.58, "correction_included_in_hse06_ev": -0.01, "bonds_of_the_added_Se": "O at 1.60, O at 1.63, O at 1.65, O at 1.67 Å", "other_minima": [{"uncorrected_energy_over_this_in_hse06_ev": 0.24, "unpaired_electrons": 0}], "unpaired_electrons_tried_in_either_method": [0], "starts": {"HSE06": 2, "r²SCAN": 12}, "largest_force_ev_per_angstrom": 0.027, "relaxed_positions_of_atoms_that_moved_over_0.15_angstrom": {"O2": [6.37, 0.82, 3.03], "O6": [8.56, 4.31, 12.02], "O7": [0.64, 2.07, 9.42], "O17": [4.22, 12.01, 4.39], "O21": [3.0, 3.35, 3.44], "O22": [10.64, 4.29, 2.25], "O26": [0.43, 3.1, 4.23], "O32": [1.66, 5.91, 2.97], "O34": [2.76, 1.74, 5.52], "O36": [8.83, 3.18, 9.66], "O38": [9.88, 4.55, 4.92], "O42": [8.63, 2.25, 4.23], "O47": [10.55, 6.96, 5.79], "O48": [8.56, 5.84, 2.44], "O49": [8.62, 1.95, 1.58], "O51": [10.76, 2.98, -0.06], "O74": [8.26, 7.86, 4.62], "Ta81": [1.33, 4.13, 2.9], "Ta87": [9.12, 2.12, 11.35], "Ta93": [10.18, 2.69, 5.17], "Ta104": [9.46, 6.38, 4.43], "Se105": [9.64, 5.21, 1.36]}}, {"charge": "0", "unpaired_electrons": 1, "carriers": "on or beside the defect", "formation_energy_in_r2scan_ev": 9.41, "bonds_of_the_added_Se": "O at 1.64, O at 1.71, O at 1.74, O at 2.27 Å", "atoms_with_most_spin": [{"atom": "O51", "spin": 0.53, "from_the_added_atom_angstrom": 2.3, "bonds": "Ta at 2.07, Ta at 2.08, Se at 2.27 Å"}, {"atom": "O48", "spin": 0.15, "from_the_added_atom_angstrom": 1.7, "bonds": "Se at 1.71, Ta at 2.37 Å"}, {"atom": "Se105", "spin": 0.14}], "unpaired_electrons_tried_in_either_method": [1], "starts": {"HSE06": 1, "r²SCAN": 14}, "largest_force_ev_per_angstrom": 0.052, "relaxed_positions_of_atoms_that_moved_over_0.15_angstrom": {"O1": [9.98, 2.44, 7.05], "O19": [7.66, 5.46, 5.02], "O21": [2.99, 3.28, 3.49], "O22": [10.69, 4.43, 3.6], "O25": [5.61, 5.91, 6.28], "O26": [0.77, 3.11, 4.88], "O28": [10.19, 6.19, 0.24], "O38": [9.78, 4.56, 5.88], "O42": [8.82, 2.48, 4.12], "O43": [1.5, 4.72, 10.47], "O48": [8.59, 5.5, 2.33], "O49": [8.64, 2.12, 1.45], "O51": [10.6, 3.23, -0.08], "O52": [1.13, 3.53, 1.55], "O55": [11.03, 4.74, 8.35], "O61": [3.06, 2.38, 11.08], "O74": [8.4, 7.62, 4.48], "Ta78": [9.23, 4.07, 7.92], "Ta81": [1.2, 4.19, 3.27], "Ta84": [1.27, 3.04, 11.22], "Ta103": [6.77, 7.3, 5.41], "Ta104": [9.58, 6.02, 4.41], "Se105": [9.64, 4.91, 1.11]}}, {"charge": "−1", "unpaired_electrons": 0, "carriers": "on or beside the defect", "lowest_of_the_charges_tried_at_fermi_levels": "above 2.03 eV", "formation_energy_in_r2scan_ev": 9.9, "correction_included_in_hse06_ev": 0.11, "bonds_of_the_added_Se": "O at 1.65, O at 1.72, O at 1.76 Å", "unpaired_electrons_tried_in_either_method": [0, 2], "starts": {"HSE06": 1, "r²SCAN": 19}, "largest_force_ev_per_angstrom": 0.046, "relaxed_positions_of_atoms_that_moved_over_0.15_angstrom": {"O1": [9.94, 2.47, 7.06], "O6": [8.44, 4.35, 11.83], "O7": [0.71, 2.13, 9.58], "O19": [7.62, 5.47, 5.03], "O21": [2.98, 3.28, 3.53], "O22": [10.68, 4.42, 3.67], "O26": [0.75, 3.08, 4.89], "O28": [10.05, 6.35, 0.24], "O30": [7.24, 1.34, 10.79], "O31": [9.89, 0.62, 10.67], "O35": [10.99, 11.55, 8.14], "O36": [8.82, 3.19, 9.49], "O38": [9.73, 4.58, 5.89], "O42": [8.81, 2.48, 4.12], "O48": [8.59, 5.64, 2.44], "O49": [8.6, 2.05, 1.45], "O51": [10.65, 3.05, -0.08], "O52": [1.15, 3.51, 1.57], "O55": [11.01, 4.74, 8.33], "O56": [8.38, 5.84, 8.44], "O61": [3.06, 2.38, 11.12], "O74": [8.38, 7.64, 4.55], "Ta78": [9.19, 4.1, 7.94], "Ta81": [1.19, 4.17, 3.27], "Ta87": [9.01, 2.21, 11.19], "Ta104": [9.53, 6.02, 4.42], "Se105": [9.69, 5.08, 1.24]}}]}